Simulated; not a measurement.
{"reaction": "[Sc(H₂O)₇]³⁺ + C₂H₄O₇P₂⁴⁻ ⇌ [Sc(C₂H₅O₇P₂)(OH)(H₂O)₃]⁻ + 3 H₂O", "what": "Binding of C₂H₄O₇P₂⁴⁻, to give Sc(III) with 1 × 1-hydroxyethane-1,1-diphosphonate, at a net charge of −1", "ligand": {"name": "1-hydroxyethane-1,1-diphosphonate", "as_a_neutral_molecule": "C₂H₈O₇P₂", "SMILES_without_its_movable_protons,_and_with_its_donors_numbered": "[O-:1]P([O-:2])(=[O:3])C(C)([O-:7])P([O-:4])([O-:5])=[O:6]"}, "about": "An equilibrium in water at 25 °C and infinite dilution, of the sort that decides what wet etches, cleans and polishes dissolve and keep in solution. A complex here has one central atom, and is given in its lowest form found, with whatever number of bound waters that has. Ions and ligands are crossed to fill series, so many of these species would really precipitate, polymerise or react further, or form too slowly to be seen, and none of that is considered.", "series": ["Binding of C₂H₄O₇P₂⁴⁻, to give M(III) with 1 × 1-hydroxyethane-1,1-diphosphonate, at a net charge of −1", "Binding of L, with a charge of −4, to give Sc(III) with 1 × L, at a net charge of −1", "Binding of C₂H₄O₇P₂⁴⁻, to give Sc(III) with n × 1-hydroxyethane-1,1-diphosphonate, at a net charge of +3 − 4n"], "method": {"solvent": "There are two models of the water, both inside a continuum. The fuller one gives each solute 12 explicit outer waters, beyond any that are bound to its centre. The other has no outer waters. The continuum has no hydrogen bonds, and hydrates small or highly charged ions too weakly, so without outer waters a reaction that neutralises charge is often too favourable by many powers of ten.", "structures": "The learned potential OrbMol-v2, with a cheap continuum and corrections from DFT, searched the number of bound waters, the donors, the protons' places, the shape and the conformation. The lowest forms were then relaxed in B3LYP-D4 by PySCF, in C-PCM water with SMD's radii, with def2-SVP on H to F, def2-TZVP on heavier atoms (less the main groups' f functions), and diffuse functions on N, chalcogens and halogens. They were ranked by their free energy in ωB97M-V, the main method, less 8 kJ/mol for each bound water, which is our estimate of its gain from outer waters. The lowest was given outer waters, as were any close second and any likely form with one or two more bound waters, which may last only among outer ones. The lowest of those was then taken, by that method and the potential's vibrations, or by DFT's own where those were in doubt. It's used in every method. The model with no outer waters uses the form from which that cluster was begun, which needn't be its own lowest. Except under its clusters, a species is described below as it is with no outer waters.", "outer_waters": "The learned potential searched about 250 arrangements of the outer waters on that form, and B3LYP-D4 relaxed the whole of the likeliest cluster in which the solute keeps its protons and ligands. Its vibrations are from one-sided differences of DFT's forces, less the potential's estimate of their anharmonic error. A solute X has the chemical potential of X(H₂O)₁₂, less that of (H₂O)₁₂ at a twelfth of the liquid's concentration. One minimum so stands for the liquid's many arrangements. Bound waters may come off as it relaxes, which leaves more than 12 outer ones, and those further ones are subtracted at water's own chemical potential. The solute's conformation isn't searched again among the waters, so it may keep an inner hydrogen bond that they would really open. A free ligand, or an ion with only water's ligands, usually has the mean of two or three independent searches. Any CCSD(T) value with outer waters is ωB97M-V's, plus what CCSD(T) changes in the reaction without them, in which each proton is for this counted as H₃O⁺ less H₂O. There is none if a species has another form among the waters.", "free_energies": "All methods share the terms for nuclear motion: a rigid rotor with B3LYP-D4's unscaled harmonic vibrations, from differences of its forces, with Grimme's free-rotor entropy for modes under about 100 cm⁻¹. Small imaginary wavenumbers, which waters' nearly free turns often give, count as real. The terms include the spin's multiplicity and the symmetry number, which for a complex and its clusters is that of its donors on the nearest ideal polyhedron, halved if it's chiral and its ligand isn't. A linear complex has the whole molecule's, if that is larger. Other forms, conformers and orbital degeneracy aren't counted. Solutes are at 1 mol/L, and water is the pure liquid.", "energies": "Final energies are single points by PySCF, in the def2-TZVPD basis with density fitting, in SMD's continuum of water at 25 °C, with SMD18's radii for Br and I and at least 2 Å for each metal. Elements past Kr have def2's scalar-relativistic core potentials, and there is no other relativity, no spin–orbit coupling and no counterpoise correction. The second continuum is C-PCM, with 1.2 times the van der Waals radii (1.32 Å for H, and at least 2.4 Å for metals) and no surface tensions. The values in a vacuum are on the same structures. There most ions with two or more negative charges don't bind their last electrons, which only the basis holds in.", "water": "With outer waters, a water molecule's chemical potential is the step from (H₂O)₁₂ to (H₂O)₁₃, by the means of about 16 searches of each. Without them, it's that of one molecule in the continuum, at 55.34 mol/L.", "properties": "Charges, spins and Wiberg's bond orders are of ωB97M-V's orbitals in SMD, in intrinsic atomic orbitals that are built on the free atoms' Hartree–Fock orbitals. The frontier levels are that calculation's too, where the lowest empty one is often a diffuse state, and the dipole is about the centre of mass.", "tests": "Of 464 species that were searched again with twice the starts, 13 came out over 14 kJ/mol lower with outer waters, which is 2.5 powers of ten in a constant, and 13 as much higher. The largest fall was 25 kJ/mol. Of 925 searches of outer waters on ions that had several, 1 ended over 25 kJ/mol above their middle one, or the lower of two. Such a stray is left out, but wouldn't be noticed in a complex with a ligand, which nearly always has only one. In 189 reactions with no outer waters, ωB97M-V/def2-QZVPPD was 2.9 kJ/mol from the main method on average (4.2% of their free energies' mean size). In 189 reactions with no outer waters, ωB97M-V by Psi4 was 0.9 kJ/mol from the main method on average (1.3% of their free energies' mean size).", "runs": "The runs below include those on rival forms, whose warnings needn't apply to the forms that are used."}, "results": [{"model": "with 12 outer waters", "equation": "[Sc(H₂O)₇]³⁺ + C₂H₄O₇P₂⁴⁻ ⇌ [Sc(C₂H₅O₇P₂)(OH)(H₂O)₃]⁻ + 3 H₂O", "known_error": "Against 553 binding constants that were measured, or follow from measured constants, ωB97M-V's values with 12 outer waters were 2.5 powers of ten off on average (50% of their mean size), with a mean error of +1.8. The other methods' average misses were: PBE0-D3(BJ) 3.3, r²SCAN-D4 2.9, CCSD(T) 2.5 (on 131). Between like-charged cases that differ only in the ion or the ligand, the 2741 changes were off by 67% of their measured mean size, and 92% of the 1754 of a power of ten or more had the right sign. Within one oxidation state, the 2708 changes were off by 67% of their measured mean size, and 92% of the 1736 of a power of ten or more had the right sign. The check of ωB97M-V, whose marks were 2 powers of ten, 50% and 85%, was missed. For the 172 with a ligand that we class, like this one, as binding by two donors, the mean error was +2.3, with a standard deviation of 1.8. For the 6 with this case's charges, the mean error was +11.4, with a standard deviation of 2.8. For the 7 with this ion, the mean error was +0.7, with a standard deviation of 2.4. For the 5 with this ligand, the mean error was +2.5, with a standard deviation of 1.8.", "scatter": "Independent searches of one solute's outer waters scatter by about 6 kJ/mol, which here is a standard deviation of about 1.4 in the value.", "log₁₀ K of binding": {"ωB97M-V": 22.3, "PBE0-D3(BJ)": 26.4, "r²SCAN-D4": 23.0}, "agreement": "The 3 methods agree in sign, and span 4.1, or 18% of ωB97M-V's value. They share the structures and the model of the water, whose errors aren't in that spread."}, {"model": "with no outer waters", "equation": "[Sc(H₂O)₇]³⁺ + C₂H₄O₇P₂⁴⁻ ⇌ [Sc(C₂H₅O₇P₂)(OH)(H₂O)₃]⁻ + 3 H₂O", "known_error": "Against 553 binding constants that were measured, or follow from measured constants, ωB97M-V's values with no outer waters were 9.3 powers of ten off on average (185% of their mean size), with a mean error of +9.3. The other methods' average misses were: PBE0-D3(BJ) 10.0, r²SCAN-D4 10.1, LC-ωPBE-D3(BJ) 10.4, CCSD(T) 9.1 (on 188). Between like-charged cases that differ only in the ion or the ligand, the 2741 changes were off by 121% of their measured mean size, and 93% of the 1754 of a power of ten or more had the right sign. Within one oxidation state, the 2708 changes were off by 120% of their measured mean size, and 93% of the 1736 of a power of ten or more had the right sign. The check of ωB97M-V, whose marks were 2 powers of ten, 50% and 85%, was missed. For the 172 with a ligand that we class, like this one, as binding by two donors, the mean error was +9.8, with a standard deviation of 4.6. For the 6 with this case's charges, the mean error was +37.6, with a standard deviation of 11.6. For the 7 with this ion, the mean error was +13.3, with a standard deviation of 3.9. For the 5 with this ligand, the mean error was +17.5, with a standard deviation of 4.3.", "log₁₀ K of binding": {"ωB97M-V": 46.9, "PBE0-D3(BJ)": 50.3, "r²SCAN-D4": 48.4, "LC-ωPBE-D3(BJ)": 49.5}, "agreement": "The 4 methods agree in sign, and span 3.4, or 7% of ωB97M-V's value. They share the structures and the model of the water, whose errors aren't in that spread.", "in_another_continuum": {"ωB97M-V in C-PCM": 74.8}}], "free_energy's_parts_kJ_per_mol": {"ωB97M-V energy in a vacuum": -4637.7, "ωB97M-V SMD solvation": 4417.3, "B3LYP-D4 nuclear motion, with spin and symmetry": -47.0, "total with no outer waters": -267.4, "ωB97M-V change to the model with outer waters": 140.0, "total with 12 outer waters": -127.4}, "species": [{"species": "[Sc(H₂O)₇]³⁺", "spin": "singlet", "coordination_number": 7, "shape": "capped octahedral", "bonds_to_the_centre": [{"donor": "H₂O", "B3LYP-D4_lengths_Å": [2.16, 2.173, 2.178, 2.189, 2.195, 2.199, 2.212], "ωB97M-V_bond_orders": [0.38, 0.36, 0.37, 0.35, 0.35, 0.35, 0.33]}], "ωB97M-V_charges_e": {"Sc": 1.55, "H₂O, on average": 0.21}, "most_positive_proton": {"on": "O", "ωB97M-V_charge_e": 0.447, "B3LYP-D4_bond_length_Å": 0.972}, "ωB97M-V_levels_eV": {"highest filled": -12.753, "lowest empty": 0.235}, "ωB97M-V_dipole_D": 4.63, "ωB97M-V_SMD_solvation_energy_kJ_per_mol": -1905.3, "B3LYP-D4_zero_point_energy_kJ_per_mol": 456.4, "symmetry_number": 3, "searched": {"relaxations by the learned potential": 264, "constitutions ranked by DFT": 11, "forms that DFT began to relax": 6}, "other_forms": [{"form": "[Sc(H₂O)₈]³⁺", "spin": "singlet", "shape": "square antiprismatic", "donors": {"H₂O": 8}, "free_energy_above_it_with_no_outer_waters_kJ_per_mol": {"ωB97M-V": 6.5, "PBE0-D3(BJ)": 12.3, "r²SCAN-D4": 4.6, "LC-ωPBE-D3(BJ)": 13.4}}, {"form": "[Sc(H₂O)₆]³⁺", "spin": "singlet", "shape": "octahedral", "donors": {"H₂O": 6}, "free_energy_above_it_with_no_outer_waters_kJ_per_mol": {"ωB97M-V": -2.6, "PBE0-D3(BJ)": -6.2, "r²SCAN-D4": 3.5, "LC-ωPBE-D3(BJ)": -10.1}}], "forms_compared_with_outer_waters": {"about": "Each is from its own search, and as DFT left it. Their free energies are by ωB97M-V and the learned potential's vibrations, and are unsure by about 10 kJ/mol. ", "forms": [{"form": "[Sc(H₂O)₇]³⁺", "spin": "singlet", "shape": "capped trigonal prismatic", "donors": {"H₂O": 7}, "free_energy_kJ_per_mol": 0}, {"form": "[Sc(H₂O)₈]³⁺", "spin": "singlet", "shape": "square antiprismatic", "donors": {"H₂O": 8}, "free_energy_kJ_per_mol": 9}]}, "its_clusters_with_outer_waters": [{"hydrogen_bonds_given_to_the_outer_waters": 12, "hydrogen_bonds_taken_from_them": 1, "ωB97M-V_charge_on_them_e": 0.93, "B3LYP-D4_bonds_to_the_centre_Å": {"H₂O": [2.141, 2.158, 2.164, 2.188, 2.199, 2.228, 2.256]}, "ωB97M-V_chemical_potential_less_that_with_no_outer_waters_kJ_per_mol": -60.4}, {"hydrogen_bonds_given_to_the_outer_waters": 13, "hydrogen_bonds_taken_from_them": 3, "ωB97M-V_charge_on_them_e": 0.87, "B3LYP-D4_bonds_to_the_centre_Å": {"H₂O": [2.143, 2.181, 2.2, 2.211, 2.22, 2.227, 2.238]}, "ωB97M-V_chemical_potential_less_that_with_no_outer_waters_kJ_per_mol": -45.9}]}, {"species": "C₂H₄O₇P₂⁴⁻", "spin": "singlet", "the_ligands'_movable_protons_are_on": {"alcohol O": 1}, "most_positive_proton": {"on": "O", "ωB97M-V_charge_e": 0.375, "B3LYP-D4_bond_length_Å": 0.977}, "ωB97M-V_most_negative_donor's_charge_e": -1.23, "ωB97M-V_levels_eV": {"highest filled": -8.536, "lowest empty": 1.24}, "ωB97M-V_dipole_D": 9.44, "ωB97M-V_SMD_solvation_energy_kJ_per_mol": -3119.6, "B3LYP-D4_zero_point_energy_kJ_per_mol": 216.3, "symmetry_number": 1, "searched": {"relaxations by the learned potential": 264, "constitutions ranked by DFT": 2, "forms that DFT began to relax": 5}, "its_clusters_with_outer_waters": [{"hydrogen_bonds_given_to_the_outer_waters": 0, "hydrogen_bonds_taken_from_them": 15, "ωB97M-V_charge_on_them_e": -1.2, "ωB97M-V_chemical_potential_less_that_with_no_outer_waters_kJ_per_mol": -110.8}, {"hydrogen_bonds_given_to_the_outer_waters": 0, "hydrogen_bonds_taken_from_them": 14, "ωB97M-V_charge_on_them_e": -1.15, "ωB97M-V_chemical_potential_less_that_with_no_outer_waters_kJ_per_mol": -105.7}, {"hydrogen_bonds_given_to_the_outer_waters": 0, "hydrogen_bonds_taken_from_them": 15, "ωB97M-V_charge_on_them_e": -1.21, "ωB97M-V_chemical_potential_less_that_with_no_outer_waters_kJ_per_mol": -111.9}]}, {"species": "[Sc(C₂H₅O₇P₂)(OH)(H₂O)₃]⁻", "spin": "singlet", "coordination_number": 6, "shape": "distorted octahedral", "opposite_each_other": ["H₂O and OH", "H₂O and phosphoryl O of C₂H₅O₇P₂", "H₂O and phosphoryl O of C₂H₅O₇P₂"], "bonds_to_the_centre": [{"donor": "phosphoryl O of C₂H₅O₇P₂", "B3LYP-D4_lengths_Å": [2.039, 2.065], "ωB97M-V_bond_orders": [0.56, 0.51]}, {"donor": "OH", "B3LYP-D4_lengths_Å": [1.955], "ωB97M-V_bond_orders": [0.81]}, {"donor": "H₂O", "B3LYP-D4_lengths_Å": [2.223, 2.248, 2.274], "ωB97M-V_bond_orders": [0.31, 0.28, 0.27]}], "ωB97M-V_charges_e": {"Sc": 1.32, "C₂H₅O₇P₂": -2.21, "H₂O, on average": 0.14, "OH": -0.52}, "the_ligands'_movable_protons_are_on": {"alcohol O": 1, "phosphoryl O": 1}, "most_positive_proton": {"on": "O", "ωB97M-V_charge_e": 0.438, "B3LYP-D4_bond_length_Å": 0.97}, "ωB97M-V_levels_eV": {"highest filled": -9.463, "lowest empty": 0.536}, "ωB97M-V_dipole_D": 24.06, "ωB97M-V_SMD_solvation_energy_kJ_per_mol": -515.3, "B3LYP-D4_zero_point_energy_kJ_per_mol": 476.0, "symmetry_number": 1, "searched": {"relaxations by the learned potential": 308, "constitutions ranked by DFT": 32, "forms that DFT began to relax": 9}, "other_forms": [{"form": "[Sc(C₂H₄O₇P₂)(H₂O)₄]⁻", "spin": "singlet", "shape": "octahedral", "donors": {"phosphoryl O of C₂H₄O₇P₂": 2, "H₂O": 4}, "the_ligands'_movable_protons_are_on": {"alcohol O": 1}, "free_energy_above_it_with_no_outer_waters_kJ_per_mol": {"ωB97M-V": 14.8, "PBE0-D3(BJ)": 11.5, "r²SCAN-D4": 11.7, "LC-ωPBE-D3(BJ)": 12.9}}, {"form": "[Sc(C₂H₅O₇P₂)(OH)(H₂O)₂]⁻", "spin": "singlet", "shape": "octahedral", "donors": {"phosphoryl O of C₂H₅O₇P₂": 3, "OH": 1, "H₂O": 2}, "the_ligands'_movable_protons_are_on": {"phosphoryl O": 1, "alcohol O": 1}, "free_energy_above_it_with_no_outer_waters_kJ_per_mol": {"ωB97M-V": 10.2, "PBE0-D3(BJ)": 12.0, "r²SCAN-D4": 14.3, "LC-ωPBE-D3(BJ)": 8.4}}], "B3LYP-D4_harmonic_wavenumbers_cm⁻¹": "27 55 64 67 80 102 112 126 136 142 147 171 185 187 202 211 220 222 231 235 250 256 271 285 291 300 304 308 324 332 341 355 372 409 418 461 485 488 492 526 535 552 565 572 644 766 788 842 913 918 941 986 1020 1083 1098 1129 1136 1164 1246 1308 1379 1436 1442 1558 1564 1607 3035 3118 3125 3140 3190 3752 3754 3758 3808 3827 3839 3844", "B3LYP-D4_atoms_Å": "Sc 0.000 0.000 0.000; O 1.150 1.645 0.362; P 1.804 2.646 -0.636; O 2.571 3.734 0.063; O 0.744 3.120 -1.646; C 2.981 1.594 -1.631; C 3.894 2.466 -2.497; O 3.746 0.826 -0.687; P 2.010 0.416 -2.676; O 2.881 -0.451 -3.523; O 1.058 -0.343 -1.740; O 1.138 1.377 -3.619; H 4.575 1.835 -3.090; H 4.496 3.123 -1.854; H 3.313 3.091 -3.189; O -1.303 1.526 -1.070; O 0.816 -1.286 1.225; O -1.496 -1.445 -0.853; O -1.527 0.423 1.560; H 4.467 0.381 -1.160; H 0.814 2.145 -3.064; H -0.663 2.235 -1.369; H -1.762 1.220 -1.866; H 0.416 -1.960 1.790; H -2.424 -1.379 -0.573; H -1.517 -1.546 -1.819; H -1.705 -0.208 2.275; H -2.369 0.860 1.356", "forms_compared_with_outer_waters": {"about": "Each is from its own search, and as DFT left it. Their free energies are by ωB97M-V and the learned potential's vibrations, and are unsure by about 10 kJ/mol. ", "forms": [{"form": "[Sc(C₂H₅O₇P₂)(OH)(H₂O)₃]⁻", "spin": "singlet", "shape": "octahedral", "donors": {"phosphoryl O of C₂H₅O₇P₂": 2, "H₂O": 3, "OH": 1}, "the_ligands'_movable_protons_are_on": {"alcohol O": 1, "phosphoryl O": 1}, "free_energy_kJ_per_mol": 0}, {"form": "[Sc(C₂H₅O₇P₂)(OH)(H₂O)₄]⁻", "spin": "singlet", "shape": "capped trigonal prismatic", "donors": {"phosphoryl O of C₂H₅O₇P₂": 2, "H₂O": 4, "OH": 1}, "the_ligands'_movable_protons_are_on": {"alcohol O": 1, "phosphoryl O": 1}, "free_energy_kJ_per_mol": 28}]}, "its_clusters_with_outer_waters": [{"hydrogen_bonds_given_to_the_outer_waters": 6, "hydrogen_bonds_taken_from_them": 10, "ωB97M-V_charge_on_them_e": -0.16, "B3LYP-D4_bonds_to_the_centre_Å": {"phosphoryl O of C₂H₅O₇P₂": [2.041, 2.077], "OH": [2.021], "H₂O": [2.178, 2.206, 2.255]}, "ωB97M-V_chemical_potential_less_that_with_no_outer_waters_kJ_per_mol": -49.7}], "the_first_cluster's_B3LYP-D4_atoms_Å": "Sc 0.000 0.000 0.000; O 1.159 1.590 0.542; P 1.870 2.688 -0.284; O 2.677 3.608 0.609; O 0.856 3.377 -1.208; C 3.047 1.806 -1.432; C 3.892 2.819 -2.213; O 3.881 0.962 -0.632; P 2.039 0.759 -2.576; O 2.868 0.011 -3.583; O 1.149 -0.140 -1.724; O 1.141 1.831 -3.363; H 4.558 2.299 -2.918; H 4.509 3.396 -1.510; H 3.263 3.517 -2.782; O -1.276 1.513 -1.079; O 0.897 -1.327 1.233; O -1.300 -1.503 -0.893; O -1.500 0.420 1.561; H 4.510 0.466 -1.211; H 0.868 2.554 -2.725; H -0.716 2.317 -1.156; H -1.467 1.244 -2.017; H 0.912 -2.268 1.009; H -2.247 -1.433 -0.620; H -1.254 -1.684 -1.868; H -1.218 0.049 2.436; H -1.747 1.384 1.701; O -0.835 4.806 0.491; H -0.305 4.337 -0.195; H -0.144 5.145 1.107; O 3.501 2.185 2.859; H 3.197 2.719 2.088; H 3.409 1.252 2.553; O 1.348 5.440 2.095; H 1.885 4.793 1.566; H 1.751 6.304 1.921; O -2.172 2.952 1.946; H -1.686 3.619 1.387; H -3.109 3.083 1.739; O 3.406 -0.380 1.748; H 2.500 -0.762 1.626; H 3.579 0.056 0.885; O 1.547 -2.278 -4.364; H 1.963 -3.024 -3.906; H 2.071 -1.486 -4.088; O 5.332 -0.496 -2.482; H 4.503 -0.453 -3.014; H 5.415 -1.425 -2.217; O -3.649 -0.903 0.321; H -4.052 -1.592 0.870; H -3.036 -0.420 0.920; O -0.249 -0.843 3.609; H -0.698 -1.631 3.948; H 0.256 -1.149 2.804; O -1.019 -1.893 -3.546; H -1.570 -2.539 -4.012; H -0.083 -2.066 -3.838; O -1.545 0.823 -3.693; H -1.415 -0.153 -3.710; H -0.650 1.180 -3.850; O 6.206 2.637 2.935; H 6.444 2.682 3.873; H 5.228 2.472 2.932"}], "run_times": ["a search by a learned potential (OrbMol-v2, with a cheap continuum), with single points by B3LYP-D4 in C-PCM water in PySCF, 2 runs (3 to 28 atoms): 18 to 490 s each on 8 vCPUs (AMD EPYC).", "relaxation of the likeliest forms by B3LYP-D4 in C-PCM water, in PySCF, 2 runs (15 to 28 atoms): 344 to 614 s each on 8 vCPUs (AMD EPYC).", "a search by a learned potential (OrbMol-v2, with a cheap continuum), with single points and forces by B3LYP-D4 in C-PCM water in PySCF (28 atoms): 324 s on 8 vCPUs (AMD EPYC).", "relaxation of the likeliest forms by B3LYP-D4 in C-PCM water, in PySCF (3 atoms): 17 s on 4 vCPUs (AMD EPYC).", "vibrations by B3LYP-D4 in C-PCM water, in PySCF (3 atoms): 5 s on 4 vCPUs (AMD EPYC).", "def2-TZVPD single points in PySCF, in four functionals in SMD water, and in ωB97M-V also in C-PCM and a vacuum, 7 runs (3 to 25 atoms): 11 to 797 s each on 4 vCPUs (AMD EPYC, Intel Xeon).", "vibrations by B3LYP-D4 in C-PCM water, in PySCF, 5 runs (15 to 25 atoms): 213 to 1,192 s each on 16 vCPUs (AMD EPYC, Intel Xeon).", "a search of outer waters by a learned potential (OrbMol-v2, with a cheap continuum), 9 runs (51 to 67 atoms): 739 to 1,977 s each on 32 vCPUs (AMD EPYC, Intel Xeon).", "relaxation with outer waters by B3LYP-D4 in C-PCM water, in PySCF, 7 runs (51 to 61 atoms): 775 to 1,481 s each on 16 vCPUs (AMD EPYC, Intel Xeon).", "def2-TZVPD single points in PySCF, in three functionals in SMD water, 7 runs (51 to 61 atoms): 578 to 1,239 s each on 32 vCPUs (AMD EPYC, Intel Xeon).", "vibrations with outer waters by B3LYP-D4 in C-PCM water, in PySCF, 15 runs (51 to 64 atoms): 1,850 to 4,520 s each on 32 vCPUs (AMD EPYC, Intel Xeon).", "a search by a learned potential (OrbMol-v2, with a cheap continuum), with single points by B3LYP-D4 in C-PCM water in PySCF (15 atoms): 89 s on 16 vCPUs (Intel Xeon).", "a search by a learned potential (OrbMol-v2, with a cheap continuum), with single points and forces by B3LYP-D4 in C-PCM water in PySCF (37 atoms): 1,162 s on 16 vCPUs (AMD EPYC).", "relaxation of the likeliest forms by B3LYP-D4 in C-PCM water, in PySCF (34 atoms): 1,397 s on 16 vCPUs (AMD EPYC).", "def2-TZVPD single points in PySCF, in four functionals in SMD water, and in ωB97M-V also in C-PCM and a vacuum, 3 runs (25 to 28 atoms): 840 to 1,260 s each on 8 vCPUs (AMD EPYC).", "def2-TZVPD single points in PySCF, in four functionals in SMD water, and in ωB97M-V also in C-PCM and a vacuum (34 atoms): 940 s on 16 vCPUs (AMD EPYC).", "vibrations by B3LYP-D4 in C-PCM water, in PySCF, 2 runs (28 atoms): 1,181 to 1,220 s each on 32 vCPUs (AMD EPYC, Intel Xeon).", "a search for forms with more bound waters by a learned potential (OrbMol-v2, with a cheap continuum), with single points by B3LYP-D4 in C-PCM water in PySCF (34 atoms): 235 s on 8 vCPUs (Intel Xeon).", "relaxation with outer waters by B3LYP-D4 in C-PCM water, in PySCF, 2 runs (64 to 67 atoms): 1,979 to 2,198 s each on 32 vCPUs (AMD EPYC).", "def2-TZVPD single points in PySCF, in three functionals in SMD water, 2 runs (64 to 67 atoms): 1,048 to 1,247 s each on 60 vCPUs (AMD EPYC)."]}